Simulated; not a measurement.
{"formula": "Zn3WN4", "space_group": "Pmn2_1", "property": "point defect", "of": {"defect": "N on Zn's site", "site": ["Zn", "4b", 0.2487, 0.3324, 0.4993]}, "method": {"name": "HSE06 supercell at one k-point, with the atoms held where r²SCAN left them after a search in PBEsol, and corrected for its size", "program": "VASP 6.6.1, with our DFT code for the band gap and the permittivities, and pydefect 0.10.1 for the correction", "known_error": "This sort of defect wasn't checked systematically, but donors' levels deeper than 0.1 eV were 0.3 eV from measured ones on average, and anion vacancies' 0.5 eV."}, "notes": ["Only the nearest neighbours are listed, so longer bonds may be left out.", "The remaining notes are on the crystal's structure and ground state.", "The gap in r²SCAN is typically 20 to 30% too narrow, by our tests."], "caution": "Some of these results are doubtful; see the notes after them.", "values": {"host_band_gap_eV": 3.84, "stable_charges": [3, 2, 1, 0, -1, -2, -3], "transition_levels": [{"charges": "+3/+2", "above_valence_band_eV": 0.81, "below_conduction_band_eV": 3.03}, {"charges": "+2/+1", "above_valence_band_eV": 0.84, "below_conduction_band_eV": 3.0}, {"charges": "+1/0", "above_valence_band_eV": 1.49, "below_conduction_band_eV": 2.35}, {"charges": "0/-1", "above_valence_band_eV": 1.51, "below_conduction_band_eV": 2.34}, {"charges": "-1/-2", "above_valence_band_eV": 2.32, "below_conduction_band_eV": 1.53}, {"charges": "-2/-3", "above_valence_band_eV": 3.22, "below_conduction_band_eV": 0.63}]}, "structure": {"cell": {"a": 6.514, "b": 5.634, "c": 5.309}, "sites": [["Zn", "2a", 0, 0.1676, 0], ["Zn", "4b", 0.2487, 0.3324, 0.4993], ["W", "2a", 0, 0.83, 0.5], ["N", "2a", 0, 0.1433, 0.6163], ["N", "2a", 0, 0.8292, 0.1498], ["N", "4b", 0.2366, 0.6735, 0.6159]], "relaxed_in": "r²SCAN", "starting_structure": "a calculated one from the Materials Project"}, "ground_state": {"method": "r²SCAN", "program": "our DFT code", "energy_above_hull_meV_per_atom": 0, "magnetic_order": "none"}, "notes_on_the_results": {"notes": ["Charges from +3 to −3 were calculated, in a supercell of 64 atoms whose images lie 10.1 Å apart. There, at one mean-value k-point, away from Γ, VASP relaxed 31 defect structures with PBEsol, and then, with r²SCAN, the best at each charge that the defect held. A relaxation stops, often at its first step in the second functional, once it is predicted to gain under 4 meV more in the first or 8 meV in the second, and that gain is counted. One that runs out of steps may have up to 50 meV left. The size correction (after Kumagai and Oba) uses a static permittivity of 11.4 to 13.6 by axis. Of two sites it is on the one that is lowest at a charge of +3, by 0.20 eV in PBEsol. Its other charges were started only there, and on another site its levels may differ.", "VASP then ran HSE06 on eight of the defect's structures and on the perfect cell, with the atoms held. Those are the states that were stable in r²SCAN or might become so, and the hybrid hasn't tested any other charge. The valence-band top is the perfect cell's highest level, moved by r²SCAN's step from its k-point to the true top, and the gap of 3.8 eV is HSE06's by our DFT code. These values leave out spin–orbit coupling, which hardly changes the ground state's gap.", "As the Fermi level rises through the gap, the defect's charge goes from +3 to +2, then +1, then 0, then −1, then −2, then −3. (+3/+2) lies 0.81 eV above the valence-band top and 3.03 eV below the conduction-band bottom. (+2/+1) lies 0.84 eV above the valence-band top and 3.00 eV below the conduction-band bottom. (+1/0) lies 1.49 eV above the valence-band top and 2.35 eV below the conduction-band bottom. (0/−1) lies 1.51 eV above the valence-band top and 2.34 eV below the conduction-band bottom. (−1/−2) lies 2.32 eV above the valence-band top and 1.53 eV below the conduction-band bottom. (−2/−3) lies 3.22 eV above the valence-band top and 0.63 eV below the conduction-band bottom.", "Counting from the valence-band top, the study from r²SCAN's energies, in the same gap, has (+3/+1) at 0.76 eV; (+1/0) at 1.31 eV; (0/−1) at 1.58 eV; (−1/−2) at 2.30 eV; (−2/−3) at 3.15 eV.", "At a charge of +3, it has 3 N at 1.34 to 1.38 Å, where Zn had 4 N at 2.03 Å (of which 1 N is now 2.89 Å away), and lies 0.7 Å off the site, and 2 N atoms have moved 0.6 to 0.7 Å towards the defect's site. At a charge of +2, with one unpaired electron and 48% of the atoms' spin on one N, it has 3 N at 1.39 to 1.42 Å, where Zn had 4 N at 2.03 Å (of which 1 N is now 2.83 Å away), and lies 0.6 Å off the site. At a charge of +1, it has 2 N at 1.35 Å, where Zn had 4 N at 2.03 Å (of which 2 N are now 2.57 to 3.20 Å away), and lies 1.0 Å off the site. At a charge of 0, with one unpaired electron and 55% of the atoms' spin on two N, it has 1 N at 1.21 Å, where Zn had 4 N at 2.03 Å (of which 3 N are now 2.54 to 3.08 Å away), and lies 1.1 Å off the site. At a charge of −1, it has 1 N at 1.28 Å, where Zn had 4 N at 2.03 Å (of which 3 N are now 2.64 to 3.15 Å away), and lies 1.2 Å off the site.", "At a charge of −1, HSE06 leaves a force of 1.7 eV/Å, net of any in the perfect cell, on an atom, so that state might gain up to some tenths of an eV by relaxing.", "The charges +2 and 0 are stable by 0.01 eV at most, which is within this method's error, so they may not all be stable. HSE06 often makes so wide a gap too narrow, by a few tenths of an eV or, in the widest, by over 2 eV, so levels may lie further from one edge or both than is given, and one just inside the true gap may be missed."]}, "run_times": {"this_property": ["Our DFT code, r²SCAN single point (16 atoms, 48 k-points): 11 s on 4 vCPUs (AMD EPYC).", "Our DFT code, HSE06 single point with band energies (16 atoms, 54 k-points, bands at 6 k-points): 1.8 min on 16 vCPUs (AMD EPYC).", "Our DFT code, r²SCAN single point with band energies (16 atoms, 108 k-points, bands at 4 k-points): 21 s on 4 vCPUs (AMD EPYC).", "Our DFT code, r²SCAN DFPT Γ-point phonons, permittivity and Born charges with their ground state (16 atoms, 48 k-points, further k-points of its own for the field's response): 45 s on 16 vCPUs (AMD EPYC).", "pydefect, finite-size charge corrections, 48 runs: 2 to 4 s each on 4 vCPUs, summing to 2.0 min.", "Its runs, timed or not, include those on the perfect crystal, and the semilocal search for the defect's structures."]}}